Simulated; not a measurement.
{"formula": "Bi2Ta3S6", "space_group": "P6_3/mcm", "property": "optical response and colour of a metal", "method": {"name": "r²SCAN", "program": "dft", "known_error": "In our tests on 21 metals, its reflectance near 633 nm missed the measured one by 4 percentage points in the median, but by 19 to 28 in copper, TiN and AuAl₂, and in an earlier test by 38 in VN."}, "notes": ["The spectrum is that of independent particles, without local fields or spin–orbit coupling. The free electrons' damping isn't calculated, but taken as 0.1 eV. The transitions between bands are smeared by 0.1 eV, and their lifetimes, which would smooth peaks and dips, are left out.", "A reflectance is a flat surface's at normal incidence, and the colour is that of its mirror reflection in daylight. They and ε are means over polarisations. The film is free-standing and has that mean ε, and the sunlight is AM1.5G. The sphere is far smaller than the wavelength, and a value for a range is a mean over photon energy. The dip is the lowest clear local minimum from 390 to 750 nm, and its place is only rough.", "The lowest plasmon is taken as the first energy at which ε₁ rises through zero with an ε₂ under 2, or under 5 if that zero is sharp. The strongest peak of energy loss can lie far higher. Over 8 eV ε₁ often grazes zero, so the plasmon can be many eV wide, and another zero could have counted. Its energy hasn't been tested against measurement."], "values": {"unscreened_plasma_energy_of_free_electrons_eV": 2.53, "polarisation_of_plasmon_and_onset": "none, as they are those of the mean ε", "lowest_plasmon_eV": 20.12, "interband_onset_eV": null, "reflectance_percent": {"450 nm": 35, "550 nm": 32, "633 nm": 36, "650 nm": 36}, "permittivity_at_633_nm": {"ε1": 7.4, "ε2": 9.9}, "dip_in_reflectance": {"wavelength_nm": 520, "reflectance_percent": 32}, "interband_ε2": {"0.5 eV": 8.2, "0.75 eV": 5.6, "1 eV": 5.4, "1.25 eV": 10, "1.5 eV": 11, "2 eV": 9.8, "3 eV": 9.3, "5 eV": 7.6}, "colour_CIELAB": {"L*": 64, "a*": 5, "b*": -2, "C*": 5}, "sunlight_absorbed_by_an_opaque_piece_percent": 63, "daylight_through_a_10_nm_film_percent": 44, "width_of_hyperbolic_range_eV": 0.0, "absorption_of_a_small_sphere_in_water_um2_per_um3": {"400 to 700 nm": 11, "700 to 1350 nm": 4.9}, "mean_interband_ε2_from_800_to_2500_nm": 7.8}, "structure": {"cell": {"a": 5.749, "c": 17.434}, "sites": [["Bi", "4d", "1/3", "2/3", 0], ["Ta", "6g", 0.3264, 0, 0.25], ["S", "4e", 0, 0, 0.1587], ["S", "8h", "1/3", "2/3", 0.1622]], "relaxed_in": "r²SCAN", "starting_structure": "a calculated one from the Materials Project"}, "ground_state": {"method": "r²SCAN", "program": "dft", "energy_above_hull_meV_per_atom": 0, "magnetic_order": "none"}, "notes_on_the_results": {"notes": ["The mean ε₁ first rises through zero at 0.68 eV, but with an ε₂ of 8.0 that is too damped to count as a plasmon. The lowest zero that is sharp, or has little loss, is the plasmon at 20.12 eV. By axis, the lowest plasmons are: none under 8 eV (a zero at 0.63 eV is too damped) across c and 0.76 eV along c.", "Up to 8 eV, the mean ε₂ of the transitions between bands has local peaks of 12 at 1.6 eV, 11 at 3.5 eV and 9.5 at 5.7 eV. It is already over 1 at 0.3 eV, the lowest energy that is looked at, so no onset is given. A clear window, in which it stays under 1 just above the plasmon, is looked for only where the plasmon lies under 5 eV.", "At 633 nm, depending on the polarisation, it reflects 37% across c and 34% along c, a contrast of 4 points by the unrounded values.", "Between 0.5 and 5 eV, a small sphere of it in water absorbs with its most prominent peak at 4.48 eV, where its cross-section for each volume is 54 μm² per μm³ and ε is −0.38 + 5.1i for the polarisation that absorbs most. The sphere's plasmon needs ε₁ near −3.5 and a small ε₂.", "From 5.93 eV to 6.66 eV, ε₁ is negative for one polarisation and positive for another, and that is the widest of several such stretches. But to count as hyperbolic it has to be larger in size than ε₂ in both, and no such range is 0.05 eV wide. Within that stretch it comes nearest at 6.56 eV, where ε is −0.51 + 6.3i across c and 0.87 + 9.8i along c."]}, "run_times": {"this_property": ["r²SCAN single point with independent-particle optics (22 atoms, 192 k-points, 170 empty bands): 90 min on 16 vCPUs (AMD EPYC)."]}}